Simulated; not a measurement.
{"formula": "LiNd2FeO6", "space_group": "R-3", "property": "refractive index and optical absorption", "method": {"name": "r²SCAN+U by independent particles, moved to HSE06's gap, without excitons, local fields, phonons or spin–orbit coupling", "program": "our DFT code", "known_error": "We have no test on magnets or with 4f electrons held in the core, and in our tests on 54 other crystals with direct gaps over 1.2 eV, it missed the refractive index measured below the gap by 3% on average."}, "notes": ["In a magnet one shift for all transitions is crude, and those within an ion's own shell, which colour many such crystals, are missing. The 4f electrons of Nd are held in the core, so every transition from or to them is missing, and the real crystal can absorb light below these onsets.", "The onsets share the error of HSE06's gap. In our tests on 44 magnetic insulators of 3d metals, HSE06 missed the measured gap, mostly an edge of absorption, by 0.7 eV on average, and was usually too wide.", "The remaining notes are on the crystal's structure and ground state.", "Nd is calculated as trivalent, with its 4f electrons held in the core, so their moment and levels are left out. Its PAW file is pslibrary's, regenerated with an added f projector that was set by agreement with VASP.", "In our tests on oxides, the gap in r²SCAN with a U missed measured ones by 0.5 eV on average, and was about as often too wide as too narrow.", "r²SCAN+U can choose the wrong magnetic order, or give one to a crystal that really has none."], "caution": "Some of these results are doubtful; see the notes after them.", "values": {"refractive_index_at_long_wavelengths": 2.49, "electronic_permittivity": 6.21, "refractive_index_at_589_nm": 2.73, "refractive_index_at_589_nm_by_polarisation": {"across c": 2.73, "along c": 2.72}, "birefringence_at_long_wavelengths": 0.027, "birefringence_at_589_nm": 0.019, "abbe_number": 6.3, "onset_of_direct_absorption_at_1_per_μm_eV": 2.85, "onset_above_band_gap_eV": 0.19, "onset_of_direct_absorption_at_10_per_μm_eV": 3.02, "direct_absorption_at_589_nm_per_μm": 0, "efficiency_of_an_ideal_solar_cell_0.5_μm_thick_by_direct_absorption_percent": 6.3}, "structure": {"cell": {"a": 5.435, "c": 12.822}, "sites": [["Li", "3a", 0, 0, 0], ["Nd", "6c", 0, 0, 0.2499], ["Fe", "3b", 0, 0, 0.5], ["O", "18f", 0.0184, 0.4476, 0.2482]], "relaxed_in": "r²SCAN+U (U = 2.5 eV on Fe)", "starting_structure": "a guess, made by putting other elements into another crystal's structure, and relaxing or resizing it with learned potentials"}, "ground_state": {"method": "r²SCAN+U", "program": "our DFT code", "energy_above_hull_meV_per_atom": 0, "magnetic_order_without_4f_moments": "antiferromagnetic"}, "notes_on_the_results": {"notes": ["Every transition is moved up by 0.90 eV, which makes the least direct gap 2.76 eV, as in HSE06. The band gap in HSE06 is 2.66 eV, and without phonons nothing is absorbed between the two.", "The transition across r²SCAN+U's least direct gap is weak: its Kane energy 2|p|²/m is 0.08 eV, as a mean over polarisations (0.13 across c and 0.00 along c). No transition at that point up to 3.0 eV higher has a mean Kane energy of 1 eV.", "Some polarisation reaches 1 per μm at 2.78 eV, and at 2.94 eV all of them do, a spread of 0.15 eV. By axis, it is first reached at 2.82 eV across c and 2.91 eV along c.", "Up to 10 eV, the mean ε₂, smoothed by 0.1 eV, has peaks of 9.6 at 3.4 eV, 5.2 at 5.0 eV and 6.6 at 8.5 eV.", "Sunlight (AM1.5G) offers 4.4 mA/cm² above the band gap of 2.66 eV, of which a film 500 nm thick on a mirror, with no reflection at its front, absorbs 2.9 by direct transitions. With only the radiative loss of a perfect absorber with that gap, a film's efficiency would be 6.3%.", "The order of its spins splits polarisations that the given structure makes alike, so the spread of the onsets is unsure, and the birefringence may owe something to that order."]}, "run_times": {"this_property": ["Our DFT code, HSE06 single point with band energies (20 atoms, 32 k-points, bands at 1 k-point, spin-polarised): 5.0 min on 16 vCPUs (Intel Xeon).", "Our DFT code, r²SCAN+U single point with independent-particle optics, 2 runs (20 atoms, 216 k-points, spin-polarised): 59 s (1 k-point for the optics, 58 empty bands) and 39 min (82 empty bands, k·p interpolation between the k-points) on 16 vCPUs.", "Together these used 12 vCPU-hours."]}}